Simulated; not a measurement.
{"material": "amorphous SiO₂/largely crystalline HfO₂ with an oxide layer of 75% Ba and 25% Sc", "family": "dipole layers between amorphous silica and largely crystalline hafnia", "design": {"dopant": "Ba", "codopant": "Sc", "share": 25}, "added_cations_1e14_per_cm2": {"Ba": 5.44, "Sc": 1.81}, "method": "Learned potentials made this structure. NEP89 quenched the two films, and PET-MAD relaxed them, and then, with every mass set to 25 u, melted the middle of the stack at 5000 K, held it at 3200 K for 4.5 ps, cooled it to 1400 K in 9 ps and then to 100 K, and relaxed it. r²SCAN at 500 eV (PAW, Γ point, dipole correction) then relaxed it for up to 12 steps, towards 0.12 eV/Å. Atoms tagged 0 stayed where the potentials put them, and those tagged 2 moved as one body. The undoped stacks' and crystalline oxides' values were calculated beforehand in the DFT code, with the same PAW files. A threshold shift is the vacuum step of a blank, which is the same stack with a layer of HfO₂, less this stack's.", "check_against_measurements": "This method missed its check: for six elements, differences between mean shifts were 0.32 V off, where 0.25 was allowed and predicting no change gives 0.44. That supports a large change's direction, and not its size. The other quantities are unchecked. No measured shift was compared for Ba. Measured with Sc alone, in other stacks: −0.05 V for a whole film of its oxide, with fixed charge taken out (Adachi et al., ECS Transactions 11(4), 157, 2007).", "limits": "There is no silicon channel, gate metal or fixed charge, and the layer was put at the interface by hand. The potentials have no explicit long-range electrostatics. PET-MAD's energies favour large dipoles more than r²SCAN's do, so it probably exaggerates differences between layers. The slab's free faces can set its gap. The melt's height is fixed by an assumed volume for each oxide, which the added thickness mostly repeats.", "note": "This is one small glass. Its step scatters from glass to glass by 0.6 to 1.2 V, depending on the layer, so only the mean of many is a prediction. A state's shares are as the DFT code divides it among the atoms, and another division would give other shares.", "zero_of_the_shifts": "The blank only adds HfO₂ to HfO₂, which should shift nothing, yet its vacuum step lies 0.26 ± 0.05 V from that of the stack with no layer, for an unknown cause. So the zero of these shifts is unsure by about that much, and those from the blank were mostly more negative than the measured ones.", "threshold_shift_of_all_cells_V": {"mean": -1.13, "standard_error": 0.088, "cells": 126, "mean_from_the_stack_with_no_layer": -0.873}, "r2SCAN": {"vacuum_step_hafnia_less_silica_eV": -0.754, "slab_gap_eV": 4.409, "highest_filled_state_shares": {"O": 0.95, "Si": 0.0, "Hf": 0.05, "Sc": 0.0, "Ba": 0.0}, "lowest_empty_state_shares": {"O": 0.48, "Si": 0.01, "Hf": 0.45, "Sc": 0.05, "Ba": 0.01}, "threshold_shift_V": -1.152, "largest_force_left_eV_per_angstrom": 0.148, "dopants": {"Ba": {"effective_coordination_number": 4.88, "oxygen_bond_angstrom": 2.686, "share_of_its_oxygens_on_Si": 0.76, "share_of_its_oxygens_on_Hf": 0.34}, "Sc": {"effective_coordination_number": 5.32, "oxygen_bond_angstrom": 2.096, "share_of_its_oxygens_on_Si": 0.3, "share_of_its_oxygens_on_Hf": 0.7}}, "Si_O_Si_bridges": 42, "oxygens_on_one_Si": 13, "O_O_bonds": 0}, "structure_from_the_learned_potentials": {"cell_angstrom": [10.5, 10.5, 30.0], "elements": "O O O O O Si O Si O O O O Si O Si O Si O Si O O O O Si O Si Si Si O Si O O O Si O Si Si O Si Si O O Si O O Si O Si O O O O O O O Si Si O O O O Si O O O O O O Si O O Si O Hf O O O O Hf Hf O O Hf O O Hf O O Hf O Hf O O O O O Hf O Hf O O O O O O O Hf O O O Hf Hf Hf O O Hf O Hf Hf O O O Hf Hf Hf O O O O O O Hf Hf Hf O O Hf O O O O O O Hf Sc O O Ba O Sc O Ba Ba O O Ba O Ba Ba O O", "tags": "00010111010101100110000000010110111000000010110111001100010111111011110112222121121122112121222212112222122121122112121222111122211211121111121211111111111111111", "positions_angstrom": [[1.98, 3.914, 8.206], [7.871, 2.614, 8.324], [5.545, 5.747, 6.828], [6.511, 6.924, 12.677], [4.013, 0.08, 6.248], [2.235, 1.376, 12.335], [5.783, 5.113, 10.852], [1.998, 4.439, 11.461], [9.98, 6.447, 5.446], [2.262, 0.914, 17.04], [4.756, 4.007, 8.595], [6.144, 9.46, 13.313], [0.583, 4.335, 8.935], [5.727, 8.618, 10.853], [5.96, 5.416, 12.429], [0.914, 9.46, 9.185], [7.845, 2.907, 6.709], [1.656, 2.979, 12.14], [2.333, 10.15, 9.703], [8.814, 4.104, 6.187], [8.344, 1.584, 5.873], [6.611, 7.559, 8.505], [1.002, 4.284, 5.792], [5.262, 9.753, 6.864], [1.362, 9.98, 6.671], [8.335, 0.04, 6.396], [10.143, 5.045, 6.286], [0.051, 0.036, 14.413], [5.351, 8.254, 6.24], [8.714, 2.32, 14.831], [1.308, 0.628, 13.495], [2.798, 0.661, 8.499], [9.2, 5.638, 12.332], [5.548, 8.247, 12.465], [3.761, 1.482, 12.7], [9.176, 7.733, 6.084], [5.084, 4.227, 7.026], [10.095, 8.07, 7.381], [2.203, 3.553, 6.618], [0.196, 9.522, 7.736], [6.27, 3.27, 6.458], [4.989, 9.603, 8.451], [3.594, 1.874, 17.144], [9.394, 0.018, 7.651], [8.505, 0.925, 10.242], [4.546, 5.119, 9.783], [2.123, 1.965, 6.313], [3.344, 6.368, 13.446], [9.295, 9.861, 13.658], [4.292, 6.687, 9.384], [6.756, 10.362, 6.735], [8.835, 9.25, 5.467], [4.613, 5.266, 13.368], [4.022, 7.707, 12.74], [10.26, 2.956, 9.108], [2.582, 0.539, 6.9], [6.294, 7.138, 6.957], [3.323, 8.93, 10.041], [7.734, 7.048, 6.276], [2.117, 5.58, 12.629], [8.407, 3.382, 10.974], [8.576, 4.206, 12.387], [6.971, 4.274, 12.975], [3.39, 4.423, 10.674], [1.928, 0.554, 10.968], [10.331, 5.324, 7.889], [3.606, 3.119, 16.163], [0.876, 4.941, 10.401], [8.799, 2.395, 9.675], [2.705, 6.694, 14.837], [3.7, 4.014, 6.209], [4.806, 8.297, 9.481], [8.486, 3.931, 18.976], [1.815, 7.375, 23.026], [5.313, 0.692, 24.554], [0.065, 1.005, 22.728], [5.312, 3.499, 24.492], [8.886, 2.414, 20.933], [8.816, 2.125, 23.021], [7.002, 3.098, 20.278], [3.354, 2.338, 18.704], [1.813, 0.692, 24.549], [3.692, 3.426, 20.366], [5.277, 6.29, 17.137], [5.316, 8.752, 24.5], [5.316, 7.376, 23.031], [2.44, 10.434, 20.056], [5.292, 2.218, 20.964], [3.566, 10.041, 24.126], [1.891, 7.634, 20.911], [0.067, 10.043, 24.124], [0.083, 5.474, 19.57], [3.564, 1.006, 22.734], [8.815, 5.94, 24.551], [5.31, 5.938, 24.554], [7.069, 8.784, 22.549], [1.475, 1.174, 18.912], [0.065, 6.258, 22.732], [9.665, 9.218, 17.361], [5.187, 7.435, 20.927], [1.813, 5.939, 24.547], [3.564, 6.259, 22.731], [1.811, 3.499, 24.487], [7.064, 6.26, 22.739], [4.925, 0.998, 16.991], [3.558, 3.529, 22.537], [0.062, 4.788, 24.116], [8.086, 0.345, 16.762], [0.064, 8.779, 22.546], [6.781, 6.81, 19.14], [10.396, 3.639, 20.327], [3.561, 4.789, 24.118], [5.314, 2.124, 23.025], [7.113, 1.667, 18.874], [3.652, 7.871, 18.743], [7.066, 10.042, 24.13], [5.555, 4.313, 19.574], [1.814, 2.124, 23.018], [6.345, 10.494, 17.997], [1.818, 8.75, 24.495], [8.814, 3.5, 24.49], [0.06, 3.53, 22.533], [4.766, 6.204, 19.087], [7.093, 7.37, 17.191], [0.162, 7.424, 19.914], [0.758, 8.562, 18.419], [7.063, 3.533, 22.539], [7.065, 1.01, 22.74], [8.816, 8.751, 24.503], [8.442, 8.369, 15.843], [5.531, 9.748, 19.745], [7.063, 4.79, 24.123], [7.002, 8.362, 20.371], [3.537, 8.885, 20.417], [8.877, 7.672, 20.879], [8.82, 0.693, 24.551], [9.381, 5.204, 17.533], [1.684, 2.57, 20.723], [3.162, 5.174, 19.767], [7.827, 9.117, 18.624], [10.148, 0.414, 18.44], [3.574, 8.782, 22.544], [0.223, 5.247, 16.176], [8.816, 7.378, 23.032], [8.898, 1.953, 17.914], [0.476, 9.519, 15.635], [8.535, 3.128, 16.235], [8.388, 8.913, 10.127], [6.022, 9.048, 16.5], [7.451, 9.892, 14.972], [0.273, 2.87, 18.505], [10.087, 6.958, 14.322], [3.097, 8.687, 16.435], [10.068, 1.443, 15.141], [7.403, 1.501, 14.36], [1.473, 3.515, 15.012], [9.23, 3.289, 13.592], [6.14, 1.455, 12.051], [5.919, 4.098, 15.831], [7.844, 5.723, 16.341], [9.247, 7.159, 17.998]]}, "structure_after_r2SCAN": {"cell_angstrom": [10.5, 10.5, 30.0], "elements": "O O O O O Si O Si O O O O Si O Si O Si O Si O O O O Si O Si Si Si O Si O O O Si O Si Si O Si Si O O Si O O Si O Si O O O O O O O Si Si O O O O Si O O O O O O Si O O Si O Hf O O O O Hf Hf O O Hf O O Hf O O Hf O Hf O O O O O Hf O Hf O O O O O O O Hf O O O Hf Hf Hf O O Hf O Hf Hf O O O Hf Hf Hf O O O O O O Hf Hf Hf O O Hf O O O O O O Hf Sc O O Ba O Sc O Ba Ba O O Ba O Ba Ba O O", "tags": "00010111010101100110000000010110111000000010110111001100010111111011110112222121121122112121222212112222122121122112121222111122211211121111121211111111111111111", "positions_angstrom": [[1.98, 3.914, 8.206], [7.871, 2.614, 8.324], [5.545, 5.747, 6.828], [6.571, 6.995, 12.649], [4.013, 0.08, 6.248], [2.378, 1.408, 12.215], [5.834, 5.163, 10.823], [2.054, 4.454, 11.428], [9.98, 6.447, 5.446], [2.298, 1.124, 16.688], [4.756, 4.007, 8.595], [6.231, 9.549, 13.143], [0.583, 4.335, 8.935], [5.834, 8.623, 10.77], [6.017, 5.493, 12.391], [0.914, 9.46, 9.185], [7.845, 2.907, 6.709], [1.734, 2.981, 12.072], [2.393, 10.087, 9.673], [8.814, 4.104, 6.187], [8.344, 1.584, 5.873], [6.611, 7.559, 8.505], [1.002, 4.284, 5.792], [5.262, 9.753, 6.864], [1.362, 9.98, 6.671], [8.335, 0.04, 6.396], [10.143, 5.045, 6.286], [0.21, 0.029, 14.121], [5.351, 8.254, 6.24], [8.824, 2.366, 14.529], [1.566, 0.64, 13.427], [2.798, 0.661, 8.499], [9.239, 5.792, 12.184], [5.613, 8.304, 12.354], [3.907, 1.554, 12.522], [9.176, 7.733, 6.084], [5.084, 4.227, 7.026], [10.095, 8.07, 7.381], [2.203, 3.553, 6.618], [0.196, 9.522, 7.736], [6.27, 3.27, 6.458], [4.989, 9.603, 8.451], [3.702, 1.975, 16.818], [9.394, 0.018, 7.651], [8.56, 1.026, 10.318], [4.585, 5.136, 9.768], [2.123, 1.965, 6.313], [3.403, 6.44, 13.368], [9.609, 9.804, 13.187], [4.324, 6.672, 9.336], [6.756, 10.362, 6.735], [8.835, 9.25, 5.467], [4.671, 5.343, 13.324], [4.089, 7.763, 12.633], [10.26, 2.956, 9.108], [2.582, 0.539, 6.9], [6.294, 7.138, 6.957], [3.384, 8.874, 9.989], [7.734, 7.048, 6.276], [2.177, 5.607, 12.585], [8.369, 3.546, 10.84], [8.629, 4.352, 12.245], [7.063, 4.379, 12.927], [3.446, 4.432, 10.661], [1.992, 0.52, 10.922], [10.331, 5.324, 7.889], [3.802, 3.195, 15.819], [0.906, 4.944, 10.391], [8.806, 2.459, 9.663], [2.728, 6.876, 14.708], [3.7, 4.014, 6.209], [4.968, 8.242, 9.399], [8.586, 4.07, 18.679], [1.931, 7.503, 22.677], [5.428, 0.82, 24.205], [0.18, 1.134, 22.378], [5.427, 3.627, 24.143], [8.996, 2.517, 20.578], [8.932, 2.253, 22.672], [7.099, 3.242, 19.959], [3.471, 2.473, 18.36], [1.928, 0.821, 24.2], [3.812, 3.567, 20.016], [5.434, 6.401, 16.786], [5.432, 8.88, 24.151], [5.432, 7.504, 22.681], [2.609, 10.571, 19.659], [5.4, 2.351, 20.622], [3.682, 10.169, 23.776], [2.025, 7.762, 20.568], [0.182, 10.171, 23.774], [0.193, 5.608, 19.281], [3.68, 1.135, 22.385], [8.931, 6.068, 24.202], [5.426, 6.067, 24.204], [7.185, 8.912, 22.2], [1.57, 1.324, 18.602], [0.18, 6.387, 22.382], [9.772, 9.351, 17.093], [5.295, 7.528, 20.576], [1.929, 6.067, 24.198], [3.68, 6.388, 22.382], [1.927, 3.628, 24.137], [7.18, 6.388, 22.389], [4.948, 0.978, 16.708], [3.674, 3.657, 22.187], [0.178, 4.916, 23.767], [8.176, 0.474, 16.506], [0.18, 8.908, 22.196], [6.906, 6.916, 18.8], [10.501, 3.764, 20.013], [3.676, 4.917, 23.768], [5.429, 2.253, 22.676], [7.159, 1.84, 18.523], [3.796, 8.016, 18.388], [7.182, 10.17, 23.78], [5.666, 4.446, 19.23], [1.929, 2.252, 22.669], [6.446, 10.614, 17.743], [1.934, 8.878, 24.146], [8.929, 3.629, 24.141], [0.175, 3.658, 22.184], [4.874, 6.337, 18.728], [7.231, 7.462, 16.864], [0.282, 7.569, 19.614], [0.881, 8.744, 18.154], [7.178, 3.662, 22.19], [7.181, 1.138, 22.391], [8.932, 8.88, 24.154], [8.559, 8.505, 15.54], [5.651, 9.865, 19.464], [7.179, 4.918, 23.773], [7.121, 8.452, 20.044], [3.662, 9.007, 20.074], [8.985, 7.777, 20.551], [8.935, 0.821, 24.202], [9.559, 5.339, 17.308], [1.791, 2.69, 20.372], [3.273, 5.302, 19.398], [7.935, 9.243, 18.331], [10.25, 0.56, 18.162], [3.689, 8.911, 22.195], [0.412, 5.319, 15.984], [8.932, 7.507, 22.682], [8.992, 2.08, 17.642], [0.566, 9.563, 15.391], [8.71, 3.187, 15.929], [8.809, 9.09, 10.76], [6.147, 9.171, 16.211], [7.464, 9.992, 14.79], [0.371, 3.03, 18.165], [10.32, 6.997, 14.184], [3.229, 8.94, 16.131], [10.114, 1.406, 14.792], [7.515, 1.554, 14.07], [1.512, 3.448, 14.906], [9.365, 3.375, 13.343], [6.211, 1.579, 11.797], [6.121, 4.155, 15.684], [8.049, 5.832, 16.063], [9.408, 7.314, 17.704]]}, "run_times": ["melt and quench of 2 cells with the learned potential PET-MAD, 64 runs (161 atoms): 2,143 to 4,355 s each on 4 vCPUs (AMD EPYC, Intel Xeon).", "r²SCAN relaxation, 127 runs (161 atoms): 105 to 1,159 s each on 16 vCPUs (AMD EPYC, Intel Xeon).", "HSE06 single point, 4 runs (161 atoms): 403 to 1,160 s each on 16 vCPUs (AMD EPYC, Intel Xeon)."]}